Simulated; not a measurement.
{"formula": "PtGa", "space_group": "P2_13", "property": "phonon-limited electrical resistivity", "method": {"name": "Harmonic phonons and their coupling to the electrons by linear response in r²SCAN, without spin–orbit coupling, and then the Boltzmann equation, whose result our own script scales to the converged plasma energy", "program": "dft", "known_error": "In our tests it gave 0.35 to 1.6 times the measured resistivities of 37 compounds, and typically 0.85 times."}, "notes": ["The mesh of phonons stands for a supercell 15 Å wide. The electrons' smearing of 0.4 eV, with which the phonons were calculated, can hide a weak charge-density wave. For the sums over the Fermi surface, the phonons and their coupling were interpolated onto a much denser mesh.", "The wire is a square one along an edge of the cubic cell, whose walls scatter every electron diffusely. Wires in other directions may differ: in our two tests on cubic metals, they gave up to 7% more in NiAl, and about twice as much in ReO₃.", "Spin–orbit coupling is left out, which may matter with Pt.", "In our tests on 20 superconductors, λ in r²SCAN was typically 1.5 times the value inferred from experiment.", "The remaining notes are on the crystal's structure and ground state.", "A real form can lie above another if it is made at high pressure or temperature. DFT can also misrank two forms, as r²SCAN puts rutile above anatase, and hcp Co above bcc."], "caution": "Some of these results are doubtful; see the notes after them.", "values": {"resistivity_300K_microohm_cm": 28, "resistivity_rise_300K_percent_per_K": 0.35, "resistivity_77K_microohm_cm": 5.4, "resistivity_of_8nm_wire_along_best_of_three_axes_300K_microohm_cm": 60, "current_weighted_mean_free_path_300K_nm": 10, "drude_lifetime_300K_fs": 16, "electronic_thermal_conductivity_by_wiedemann_franz_300K_W_per_m_K": 26, "plasma_energy_eV": 3.3, "root_mean_square_fermi_speed_1e6_m_per_s": 0.55, "states_of_both_spins_at_fermi_level_per_eV_per_atom": 0.2, "electron_phonon_coupling_lambda": 0.25, "transport_electron_phonon_coupling": 0.26, "phonon_energy_below_which_half_of_the_transport_coupling_lies_meV": 10, "phonon_energy_below_which_half_of_the_resistivity_at_77K_lies_meV": 9.5}, "structure": {"cell": {"a": 4.919}, "sites": [["Pt", "4a", 0.3511, 0.3511, 0.3511], ["Ga", "4a", 0.657, 0.657, 0.657]], "relaxed_in": "r²SCAN", "starting_structure": "a calculated one from the Materials Project"}, "ground_state": {"method": "r²SCAN", "program": "dft", "energy_above_hull_meV_per_atom": 32, "magnetic_order": "none"}, "notes_on_the_results": {"notes": ["In μΩ cm, the resistivity is 1207 times the transport coupling, λ_tr, over the square of the plasma energy in eV, times 0.98 for how fully 300 K excites the phonons, and times 0.99 for the rest: the current favours the states that scatter least, and the bands change within kT of the Fermi level. The rise with temperature and the value at 77 K are by Ziman's formula, which at 77 K lay 10 to 80% above the full Boltzmann equation in our tests.", "The mean free path isn't scaled to the converged plasma energy, and its convergence with the mesh for the Fermi surface wasn't checked. With an eighth of the points on the mesh for the Fermi surface, the resistivity comes out 2% lower, and the wire's differs by 1%. The full mesh's density of states is within 3% of the converged one. The phonons' own mesh wasn't refined. The phonons were calculated directly at none of the wavevectors that would double the primitive cell, so an instability there could be missed.", "The remaining notes are on the crystal's structure and ground state.", "The crystal lies 32 meV per atom above another structure of this formula, one from Alexandria in space group P6_3/mmc."]}, "run_times": {"this_property": ["r²SCAN single point, 2 runs (8 atoms): 6 s (5×5×5 k-mesh) and 13 s (686 k-points) on 4 vCPUs (AMD EPYC).", "r²SCAN relaxation (8 atoms, 432 k-points, 3 steps): 14 s on 4 vCPUs (AMD EPYC).", "r²SCAN DFPT electron–phonon coupling with its ground state, Boltzmann resistivity and Eliashberg equations (8 atoms, 6×6×6 k-mesh, 3×3×3 q-mesh, 18×18×18 fine k- and q-mesh): 7.1 min on 60 vCPUs (Intel Xeon).", "Together these used 7.2 vCPU-hours."]}}